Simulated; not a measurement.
{"formula": "LiBaScSe3", "space_group": "Cmcm", "property": "refractive index and optical absorption", "method": {"name": "r²SCAN by independent particles, moved to HSE06's gap, without excitons, local fields, phonons or spin–orbit coupling", "program": "dft", "known_error": "In our tests on 54 crystals with direct gaps over 1.2 eV, it missed the refractive index measured below the gap by 3% on average, while Abbe numbers were about a quarter too high, and absorption near the edge was often only half the measured."}, "notes": ["The onsets share the error of HSE06's gap. In our tests on 150 semiconductors to which it gave 1 to 4 eV, HSE06 missed the measured gap by 0.3 eV on average, and was up to about 1 eV too narrow in ionic ones.", "Coordinates of k are in the reciprocal axes of the conventional cell.", "The remaining notes are on the crystal's structure and ground state.", "The gap in r²SCAN is typically 20 to 30% too narrow, by our tests."], "caution": "Some of these results are doubtful; see the notes after them.", "structure": {"cell": {"a": 4.136, "b": 13.9, "c": 10.281}, "sites": [["Li", "4c", 0, 0.4707, 0.25], ["Ba", "4c", 0, 0.7463, 0.25], ["Sc", "4a", 0, 0, 0], ["Se", "4c", 0, 0.0649, 0.25], ["Se", "8f", 0, 0.3717, 0.0511]], "relaxed_in": "r²SCAN", "starting_structure": "a calculated one from the Open Quantum Materials Database"}, "values": {"refractive_index_at_long_wavelengths": 2.5, "electronic_permittivity": 6.25, "refractive_index_at_589_nm": 2.73, "refractive_index_at_589_nm_by_polarisation": {"along a": 2.82, "along b": 2.64, "along c": 2.74}, "birefringence_at_long_wavelengths": 0.098, "birefringence_at_589_nm": 0.179, "abbe_number": null, "onset_of_direct_absorption_at_1_per_μm_eV": 2.55, "onset_above_band_gap_eV": 0.58, "onset_of_direct_absorption_at_10_per_μm_eV": 3.2, "direct_absorption_at_589_nm_per_μm": 0, "efficiency_of_an_ideal_solar_cell_0.5_μm_thick_by_direct_absorption_percent": 9.5}, "ground_state": {"method": "r²SCAN", "program": "dft", "energy_above_hull_meV_per_atom": 7, "magnetic_order": "none"}, "notes_on_the_results": {"notes": ["Every transition is moved up by 0.49 eV, which makes the least direct gap 2.20 eV, as in HSE06. The band gap in HSE06 is 1.96 eV, and without phonons nothing is absorbed between the two.", "The transition across r²SCAN's least direct gap, at the zone-boundary point k = (0, 1, 0), is weak: its Kane energy 2|p|²/m is 0.08 eV, as a mean over polarisations (0.00 along a, 0.00 along b and 0.25 along c). The first transition at that point whose mean Kane energy is 1 eV or more lies 1.13 eV higher.", "Direct absorption that is under 1 per μm, but can still matter in a thick piece, begins at the least direct gap of 2.20 eV.", "Some polarisation reaches 1 per μm at 2.53 eV, and at 2.82 eV all of them do, a spread of 0.28 eV. By axis, it is first reached at 2.53 eV along a, 2.62 eV along b and 2.82 eV along c.", "Up to 9 eV, the mean ε₂, smoothed by 0.1 eV, has peaks of 7.6 at 3.9 eV, 7.8 at 4.6 eV and 8.6 at 6.7 eV.", "The mean index rises by 0.3258 from 656 to 486 nm, for an Abbe number of 5.3, which doesn't count, since the crystal absorbs at or near those wavelengths.", "Sunlight (AM1.5G) offers 15.4 mA/cm² above the band gap of 1.96 eV, of which a film 500 nm thick on a mirror, with no reflection at its front, absorbs 6.3 by direct transitions. With only the radiative loss of a perfect absorber with that gap, a film's efficiency would be 9.5%.", "Spin–orbit coupling, which is left out, narrows the least direct gap by 0.05 eV, and may move the onsets by as much."]}, "run_times": {"this_property": ["HSE06 single point with band energies (12 atoms, 81 k-points, bands at 5 k-points): 57 s on 16 vCPUs (Intel Xeon).", "r²SCAN single point with independent-particle optics (12 atoms, 81 k-points, 147 bands, k·p interpolation between the k-points): 2.0 min on 4 vCPUs (Intel Xeon).", "r²SCAN single point with independent-particle optics (12 atoms, 81 k-points, 1 k-point for the optics, 42 empty bands): 42 s on 4 vCPUs (Intel Xeon).", "Together these used 26 vCPU-minutes."]}}